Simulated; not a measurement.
{"material": "amorphous Hf₄₁Zr₃₅Al₂₄ oxynitride with 10% N", "family": "amorphous high-κ oxides", "design": {"base": "Hf", "second": "Al", "second_percent": 24, "third": "Zr", "third_percent": 35, "fourth": null, "fourth_percent": 0, "nitrogen": 10}, "nominal_atomic_percent": {"Al": 8.6, "Hf": 14.69, "N": 6.42, "O": 57.75, "Zr": 12.54}, "method": "The learned potential PET-MAD-S 1.6 cooled 6 melts of about 100 atoms (starting temperature 4200 to 4400 K) at 92 to 97 K/ps, with its pressure corrected to DFT's, to 45% of their starting temperature, and then to 300 K in a few ps. r²SCAN+rVV10 then relaxed each glass's atoms and volume at 0 K. Springs kept the hot anions from pairing. So fast a quench leaves more disorder than a real glass has, and the composition may really crystallise or unmix. VASP then calculated the cells in r²SCAN+rVV10 at one k-point, without spin. A cell counts as relaxed if no force is over 0.15 eV/Å. A learned potential proposes how the ions follow a strain or a field, and directions in which it slides are pinned. That can leave one cell's modulus a fifth too high. The moduli are Voigt's averages, an upper bound. Neighbours are counted within 1.32 times the cation's usual distance to its three nearest anions, and their means are over the cations. The mean bond length averages each kind of bond's median. The formation energy is from the elements' crystals and molecules, whose runs had their own cutoff and k-meshes, with no correction. The electrons' responses are plain r²SCAN's. The spectrum is of independent electrons on a finer mesh, with the empty bands raised by HSE06's shift. Tauc's line is fitted where α is 30,000 to 200,000 per cm, and no gap is given where it ends well below the cells' lowest transitions. The index is at 633 nm, from ε∞ in a finite field, with that spectrum's dispersion.", "check_against_measurements": {"summary": "Against measurements on dense films and bulk glasses of oxides and oxynitrides, this method's mean error, and its root-mean-square error in a change, were: density 1% low and 5% (45 cases); Young's modulus 18% low and 21% (29 cases); index 1% high and 3% (34 cases); dielectric constant κ 3% low and 37% (76 cases); Tauc gap 13% low and 23% (31 cases, and 1 with no value). Over amorphous materials of all sorts, they were 1% high and 2% for 50 bond lengths, and 1% high and 13% for 53 coordination numbers. No formation energy or thermal conductivity was compared.", "properties": {"density": {"bar": "met", "least_change_taken_as_resolved": "12%"}, "Young's modulus": {"bar": "missed, with an error in a change of 21% (23% among films), against a bar of 11% and 64% for predicting no change", "least_change_taken_as_resolved": "26%"}, "refractive index": {"bar": "missed, with an error in a change of 4.1% among films, against a bar of 3.5% and 19% for predicting no change", "least_change_taken_as_resolved": "7%"}, "dielectric constant κ": {"bar": "missed, with an error in a change of 37% (45% among films), against a bar of 15% and 90% for predicting no change", "least_change_taken_as_resolved": "57%"}, "Tauc gap": {"bar": "missed, with an error in a change of 23%, against a bar of 9% and 39% for predicting no change", "least_change_taken_as_resolved": "26%"}, "mean bond length": {"bar": "missed, with an error in a change of 2.7% among films, against a bar of 2% and 22% for predicting no change", "least_change_taken_as_resolved": "4%"}, "mean coordination number": {"bar": "missed, with an error in a change of 13% (15% among films), against a bar of 10% and 69% for predicting no change", "least_change_taken_as_resolved": "17%"}}}, "known_limit": "In the comparison with measurements, five of nine films with much La or Zr had a calculated κ of 1.6 to 1.8 times the measured one, though two of LaLuO₃ had a third too little. So a rise in κ that comes from adding either may not be real.", "density_g_per_cm3": {"mean": 6.798, "standard_error": 0.041, "cells": 6}, "youngs_modulus_gpa": {"mean": 130.196, "standard_error": 8.812, "cells": 6}, "refractive_index": {"mean": 2.12, "standard_error": 0.009, "cells": 4}, "static_dielectric_constant": {"mean": 18.893, "standard_error": 0.45, "cells": 4}, "tauc_gap_ev": {"mean": 4.263, "standard_error": 0.101, "cells": 4}, "mean_coordination": {"mean": 5.815, "standard_error": 0.049, "cells": 6}, "mean_bond_length_angstrom": {"mean": 2.064, "standard_error": 0.003, "cells": 6}, "formation_energy_ev_per_atom": {"mean": -3.348, "standard_error": 0.01, "cells": 6}, "reuss_lower_bound_on_youngs_modulus_gpa": 109.364, "neighbours": {"Al": {"N": {"number": 0.529, "median_distance_angstrom": 1.882}, "O": {"number": 3.961, "median_distance_angstrom": 1.81}}, "Hf": {"N": {"number": 0.888, "median_distance_angstrom": 2.131}, "O": {"number": 5.281, "median_distance_angstrom": 2.105}}, "N": {"Al": {"number": 0.692, "median_distance_angstrom": 1.882}, "Hf": {"number": 2.026, "median_distance_angstrom": 2.131}, "Zr": {"number": 1.077, "median_distance_angstrom": 2.135}}, "O": {"Al": {"number": 0.58, "median_distance_angstrom": 1.81}, "Hf": {"number": 1.351, "median_distance_angstrom": 2.105}, "Zr": {"number": 1.253, "median_distance_angstrom": 2.131}}, "Zr": {"N": {"number": 0.553, "median_distance_angstrom": 2.135}, "O": {"number": 5.737, "median_distance_angstrom": 2.131}}}, "spectrum": {"note": "Near and below the gap it includes the defect states that so fast a quench leaves.", "photon_energy_ev": [3.3, 3.8, 4.3, 4.8, 5.3, 5.8, 6.3, 6.8, 7.3], "epsilon_2": [0.0, 0.0, 0.049, 0.318, 0.883, 1.779, 2.608, 3.675, 4.462]}, "notes_on_the_results": {"remarks": ["HSE06's highest filled and lowest empty levels at Γ, which may be a defect's, lie 4.27, 4.17, 4.01, 4.23 eV apart in the cells. It puts the six levels on each side of the gap 0.98 eV further apart, on average, than r²SCAN does.", "Tauc's line is fitted to the cells' mean r²SCAN spectrum of independent electrons, raised by that much, where α is 30,000 to 200,000 cm⁻¹. α first reaches 10,000 cm⁻¹ at 4.55 eV and 100,000 cm⁻¹ at 5.35 eV.", "The cells' own indices are 2.109, 2.110, 2.146, 2.116, and those cells' mean density is 6.792 g/cm³."]}, "run_times": ["melt and quench on the learned potential PET-MAD-S 1.6 (with VASP's single points, to correct its pressure), 6 runs (98 to 103 atoms): 3,994 to 7,244 s each on 4 vCPUs (AMD EPYC, Intel Xeon).", "r²SCAN+rVV10 relaxation in VASP, 6 runs (98 to 103 atoms): 337 to 1,197 s each on 16 vCPUs (AMD EPYC, Intel Xeon).", "r²SCAN response to a field in VASP, 4 runs (98 to 103 atoms): 840 to 2,332 s each on 16 vCPUs (AMD EPYC, Intel Xeon).", "r²SCAN+rVV10 force constants in VASP, 4 runs (98 to 103 atoms): 697 to 1,051 s each on 16 vCPUs (AMD EPYC, Intel Xeon).", "r²SCAN+rVV10 elastic constants in VASP, 6 runs (98 to 103 atoms): 645 to 1,458 s each on 16 vCPUs (AMD EPYC, Intel Xeon).", "HSE06 levels in VASP, 4 runs (98 to 103 atoms): 129 to 320 s each on 16 vCPUs (AMD EPYC).", "r²SCAN optical spectrum in VASP, 4 runs (98 to 103 atoms): 405 to 965 s each on 16 vCPUs (AMD EPYC, Intel Xeon)."]}